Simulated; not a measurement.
{"formula": "Fe2CoSi", "space_group": "F-43m", "property": "relaxed structure and ground state", "method": {"name": "PBE", "program": "dft", "in_general": "The crystal is relaxed with density functional theory in a plane-wave PAW code, using PBE, a GGA functional, with spin. DFT starts from a learned potential's guess (PET-MAD or PET-OMat) where that lies near the starting structure, and from the starting structure too where the guess goes far. A few collinear magnetic orders are tried wherever a moment survives, and the relaxation keeps the starting symmetry unless such an order lowers it. All this is at 0 K, for perfectly ordered crystals, without zero-point energy, spin–orbit coupling, a Hubbard U or long-range dispersion forces."}, "structure": {"cell": {"a": 5.603}, "sites": [["Fe", "4a", 0, 0, 0], ["Fe", "4c", 0.25, 0.25, 0.25], ["Co", "4b", 0.5, 0.5, 0.5], ["Si", "4d", 0.75, 0.75, 0.75]], "relaxed_in": "PBE", "starting_structure": "a calculated one from the Materials Project", "before_relaxation": {"space_group": "F-43m", "cell": {"a": 5.559}, "sites": [["Fe", "4a", 0, 0, 0], ["Fe", "4c", 0.25, 0.25, 0.25], ["Co", "4b", 0.5, 0.5, 0.5], ["Si", "4d", 0.75, 0.75, 0.75]]}}, "values": {"volume_Å3_per_atom": 11.0, "density_g_per_cm3": 7.5, "formation_energy_eV_per_atom": -0.364, "band_gap_eV": 0.0, "magnetic_order": "ferromagnetic", "net_spin_moment_μB_per_formula_unit": 4.96, "largest_atomic_spin_moment_μB": 2.64}, "notes_on_the_results": {"notes": ["Relaxed Fe₂CoSi: space group F-43m, 4 atoms in the primitive cell, 11.00 Å³ per atom, 7.50 g/cm³", "Neighbours: Fe1 has 4 Si at 2.43 Å, 4 Fe at 2.43 Å and 6 Co at 2.80 Å. Fe2 has 4 Co at 2.43 Å, 4 Fe at 2.43 Å and 6 Si at 2.80 Å. Co has 10 Fe (4 at 2.43 and 6 at 2.80 Å) and 4 Si at 2.43 Å. Si has 10 Fe (4 at 2.43 and 6 at 2.80 Å) and 4 Co at 2.43 Å. The shortest Co–Co distance is 3.96 Å and Si–Si 3.96 Å.", "Formation energy: −0.364 eV per atom, from ferromagnetic bcc Fe (space group Im-3m), ferromagnetic hcp Co (space group P6_3/mmc) and Si (space group Fd-3m).", "Magnetism: ferromagnetic, with a net moment of 4.96 μB per formula unit (μ₀M = 1.314 T). The moments within atomic spheres, whose radii are about 0.4 of each atom's shortest bond and so grow with it, are Fe1 1.38, Fe2 2.64, Co 1.06, Si −0.04 μB.", "This is the lowest state found from 17 collinear starts. On the structure relaxed from parallel spins, rougher runs with fewer k-points give the states these energies in meV per Fe or Co atom, by the share of pairs that are opposed: parallel, 0; 1/4 of Fe1–Fe2 at 2.43 Å and 1/3 of Co–Fe1 at 2.80 Å, +102; 1/4 of Fe1–Fe2 at 2.43 Å and half of Co–Fe1 at 2.80 Å (0.8 μB on Co), +121. With each relaxed and with the full k-points, the best other state of short period lies 119 meV per Fe or Co atom higher. An order that turns over less often, as with two layers up and two down, or unevenly, as with one spin in four, lies closer to parallel spins, at +102 meV per Fe or Co atom in the rougher runs, but isn't counted as the best other state. The list leaves out further states, from +150 up.", "Band gap (PBE): none, so it is a metal. The density of states at the Fermi level, averaged over about 0.1 eV, is 0.36 per eV per atom. Its spin polarisation is 70%, in favour of the majority spin."]}, "run_times": {"this_calculation": ["The learned potential PET-OMat, first guess at the structure, which DFT may not use (4 atoms): 11 s on 4 vCPUs (AMD EPYC).", "PBE single point, 11 runs: from 4 s (4 atoms, 6×6×6 k-mesh, spin-polarised) to 32 s (8 atoms, 1,323 k-points, spin-polarised) on 4 vCPUs (AMD EPYC), summing to 89 s.", "PBE relaxation, 2 runs (4 atoms, spin-polarised, 5 steps): 11 s (1,024 k-points) and 16 s (17×17×17 k-mesh) on 4 vCPUs (AMD EPYC).", "PBE relaxation (8 atoms, 500 k-points, spin-polarised, 5 steps): 6 s on 16 vCPUs (AMD EPYC).", "PBE single point, 9 runs (spin-polarised, light settings): from 3 s (4 atoms, 9×9×9 k-mesh) to 3.5 min (8 atoms, 512 k-points) on 4 vCPUs (AMD EPYC), summing to 8.1 min.", "PBE single point (16 atoms, 256 k-points, spin-polarised, light settings): 29 s on 16 vCPUs (AMD EPYC).", "PBE single point with band energies (4 atoms, 17×17×17 k-mesh, bands at 177 k-points, spin-polarised): 27 s on 4 vCPUs (AMD EPYC).", "Together these used 52 vCPU-minutes."]}}